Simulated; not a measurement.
{"subject": "Segregation of C as an interstitial to the coincidence interface of Si-terminated CoSi2(111) with two sheets of graphene", "series": ["Guests as interstitials at the coincidence interface of Si-terminated CoSi2(111) with two sheets of graphene, in which the guest changes", "C as an interstitial at the interfaces of CoSi2 (fluorite), in which the other material or the faces that meet changes"], "method": "Plane-wave PAW r²SCAN+rVV10, at a cutoff of 510 eV, with no spin–orbit coupling, zero-point energy or entropy. The periodic cell has 192 sites and one guest for every 1.10 nm² of the interface, 11.3 Å from its images. Its size is fixed, and its second interface, whose atoms are held, is 13.9 Å away across the CoSi2. The learned potential PET-MAD proposed forms at the interface from 63 starts. r²SCAN+rVV10 relaxed 8 of those forms, mostly the likeliest to be lowest. The perfect crystal, in a cell of 96 sites, was searched likewise. The potential also started the guest on the host's sites, with that atom pushed into a hole or onto the face, and in further holes. Forms that DFT found lower from those are included. Throughout, the perfect crystal included, the guest is an added atom. It may prefer another sort of site, which isn't compared here. A guest beside a vacancy wasn't tried, and a large one may lie lower there. Nor was it tried on the sites of the C or inside that, where it may lie lower. Relaxations ran to 0.015 eV/Å, looser than the program's default, on 4 k-points with a Gaussian smearing of 0.25 eV. Each energy is a single point on 27 k-points, at a smearing of 0.15 eV, with a search for lower electronic states, extrapolated to no smearing. In those the program solves a few k-points and interpolates to the rest, which isn't its default, and the search's trials take a coarser mesh. The other cells' meshes are about as dense. The other methods are such single points on r²SCAN+rVV10's lowest structures, scaled to their own volume of CoSi2: rev-vdW-DF2 (390 eV, lengths × 1.0081) and RPBE+D4 (390 eV, lengths × 0.994). Neighbours are an element's atoms up to 1.25 times as far as its nearest. A segregation energy is a form's energy less that of the guest's lowest form in the perfect crystal, so a negative one means that the interface binds it. Whether the guest would dissolve or precipitate isn't tested.", "known_errors": "In our tests on 6 cases at interfaces, twice the area moved the lowest segregation energy by 0.04 eV on average (8% of the mean size, and at most 0.11 eV), and the change in the work of separation by 0.07 eV on average (8% of the mean size, and at most 0.18 eV). Harder searches on other potentials found a form over 0.05 eV lower, in the bulk or at the interface, in none of 20 random cases, and on the faces in 4 of 20. None of those tests had a compound wire or SiO2. An added guest in a conducting compound has many forms. ", "lab_check": "Too few measurements could be compared to pass or fail our segregation energies at interfaces. Against the only one, a loosely measured enthalpy at Al's interface with Al₂O₃, r²SCAN bound the guest too weakly, by 57% of the measured size.", "clean_interface": {"method": "r²SCAN+rVV10", "surface_cells_of_wire_and_partner": [3, 7], "angle_between_their_shortest_lattice_vectors_deg": 10.9, "wire_strain_percent": 0, "partner_principal_strains_percent": [0.1, 0.1], "wire_thickness_A": 13.9, "partner_thickness_A": 6.7, "wire_atoms_in_a_full_layer": 27, "wire_atoms_added_at_the_interface": 0, "wires_outer_layers": [{"atoms": 27, "spacing_from_the_partners_first_layer_A": 4.1}], "pairs_across_the_interface": {"Co-C": {"shortest_A": 4.15}, "Si-C": {"shortest_A": 3.4}}, "a_layer_of_the_wire": "It has 3 planes, over which its values are means. The outermost plane is 3.41 Å from the partner's first layer.", "work_of_separation_J_m2": 0.4, "work_of_parting_one_layer_within_the_wire_J_m2": 3.67, "found_by": "learned potentials' searches over translations and the number of the wire's formula units, with the lowest forms relaxed in r²SCAN+rVV10. The orientation and termination were chosen, and the interface was kept sharp."}, "doubts": ["Some of these results are doubtful; see the notes after them."], "in_the_perfect_crystal": [{"form": "on a site of Co, whose atom it has pushed into a hole", "r²SCAN+rVV10": {"site_without_the_guest": {"neighbours": "8 Si at a mean 2.30 Å", "Voronoi_volume_A3": 10.5}, "guest_to_the_pushed_atom_A": 4.66, "guest_to_neighbours_A": {"Si": [2.12, 2.14, 2.15, 2.15, 2.22, 2.52, 2.53, 2.55]}, "guest_Voronoi_volume_A3": 10.3, "largest_move_of_the_host_but_for_the_pushed_atom_A": 0.25, "guest_Bader_charge_e": -2.22, "guest_Hirshfeld_moment_muB": 0.0}, "rev-vdW-DF2": {"guest_Hirshfeld_moment_muB": 0.0}, "RPBE+D4": {"guest_Hirshfeld_moment_muB": 0.0}}, {"form": "interstitial", "r²SCAN+rVV10": {"nearest_site_of_the_clean_cell_A": 1.33, "guest_to_neighbours_A": {"Si": [1.74, 1.74], "Co": [1.81, 1.81]}, "guest_Voronoi_volume_A3": 10.1, "largest_move_of_the_host_A": 0.41, "guest_Bader_charge_e": -2.05, "guest_Hirshfeld_moment_muB": 0.0, "above_the_lowest_eV": 1.03}}], "at_the_interface": [{"form": "on a site of Co, whose atom it has pushed into a hole, 2.4 Å from the plane", "such_places_per_nm2": 8.2, "r²SCAN+rVV10": {"site_without_the_guest": {"neighbours": "7 Si at a mean 2.28 Å", "Voronoi_volume_A3": 12.6}, "guest_to_the_pushed_atom_A": 4.7, "guest_off_that_site_A": 0.4, "guest_to_neighbours_A": {"Si": [2.03, 2.04, 2.06, 2.06, 2.14]}, "guest_Voronoi_volume_A3": 11.8, "largest_move_of_the_host_but_for_the_pushed_atom_A": 0.38, "guest_Bader_charge_e": -2.52, "guest_Hirshfeld_moment_muB": 0.0, "segregation_energy_eV": -0.94}, "rev-vdW-DF2": {"guest_Hirshfeld_moment_muB": 0.0}, "RPBE+D4": {"guest_Hirshfeld_moment_muB": 0.0}}, {"form": "interstitial, 1.7 Å from the plane", "such_places_per_nm2": 8.2, "r²SCAN+rVV10": {"nearest_site_of_the_clean_cell_A": 1.22, "guest_to_neighbours_A": {"Si": [1.77, 1.91], "Co": [1.83, 1.83]}, "guest_Voronoi_volume_A3": 12.0, "largest_move_of_the_host_A": 0.63, "guest_Bader_charge_e": -1.95, "guest_Hirshfeld_moment_muB": 0.0, "segregation_energy_eV": -0.5}}, {"form": "interstitial, 1.7 Å from the plane", "such_places_per_nm2": 8.2, "r²SCAN+rVV10": {"nearest_site_of_the_clean_cell_A": 1.22, "guest_to_neighbours_A": {"Si": [1.77, 1.91], "Co": [1.83, 1.83]}, "guest_Voronoi_volume_A3": 11.9, "largest_move_of_the_host_A": 0.62, "guest_Bader_charge_e": -1.96, "guest_Hirshfeld_moment_muB": 0.0, "segregation_energy_eV": -0.48}}, {"form": "interstitial, 1.7 Å from the plane", "such_places_per_nm2": 8.2, "r²SCAN+rVV10": {"nearest_site_of_the_clean_cell_A": 1.21, "guest_to_neighbours_A": {"Si": [1.77, 1.91], "Co": [1.83, 1.83]}, "guest_Voronoi_volume_A3": 11.9, "largest_move_of_the_host_A": 0.63, "guest_Bader_charge_e": -1.95, "guest_Hirshfeld_moment_muB": 0.0, "segregation_energy_eV": -0.48}}, {"form": "interstitial, 1.1 Å from the plane", "such_places_per_nm2": 8.2, "r²SCAN+rVV10": {"nearest_site_of_the_clean_cell_A": 1.55, "guest_to_neighbours_A": {"Co": [1.77], "Si": [1.88, 1.88]}, "guest_Voronoi_volume_A3": 13.6, "largest_move_of_the_host_A": 0.24, "guest_Bader_charge_e": -1.81, "guest_Hirshfeld_moment_muB": 0.0, "segregation_energy_eV": 0.0}}, {"form": "interstitial, 1.1 Å from the plane", "such_places_per_nm2": 8.2, "r²SCAN+rVV10": {"nearest_site_of_the_clean_cell_A": 1.55, "guest_to_neighbours_A": {"Co": [1.77], "Si": [1.88, 1.88]}, "guest_Voronoi_volume_A3": 13.7, "largest_move_of_the_host_A": 0.24, "guest_Bader_charge_e": -1.84, "guest_Hirshfeld_moment_muB": 0.0, "segregation_energy_eV": 0.02}}], "lowest_form": {"segregation_energy_eV": {"r²SCAN+rVV10": -0.94, "rev-vdW-DF2": -0.91, "RPBE+D4": -0.91}, "agreement": "The methods agree on the sign. In r²SCAN+rVV10, rev-vdW-DF2 and RPBE+D4 the interface binds the guest. They span 0.03 eV, or 3% of the largest."}, "cohesion": {"method": "The cell is parted between its two materials by 13 Å of vacuum, with a dipole correction, and relaxed. The change in the work of separation is the guest's energy on the faces less that in its lowest form at the interface (Rice and Wang's measure), so a positive one strengthens it and a negative one embrittles it. This is ideal brittle parting, with no plasticity, and it matters only as far as the guest gathers there. r²SCAN+rVV10 relaxed 7 of the potential's forms on the faces. The two materials stay joined at the cell's second interface.", "lab_check": "This sort missed its lab check, of the sign of a guest's effect on adhesion. With the guest in the lowest form that counted on either face, r²SCAN (in some cases r²SCAN+rVV10) had the right sign in 12 of 13 cases where it lowers a measured adhesion, and in 6 of 11 where it raises one (3 of 11 before we found values on oxides' faces unsound, and stopped counting them). With the guest kept on the wire's face those were 9 of 13 and 9 of 11. Most of the measurements are loose, and a bare face can be far more reactive than a real one.", "doubts": ["Some of these results are doubtful; see the notes after them."], "with_the_guest_on_the_face_of_the_wire": {"form": "added, 1.0 Å beneath the outermost plane of the face of CoSi2, on a site of Co, whose atom it has pushed out", "r²SCAN+rVV10": {"site_without_the_guest": {"neighbours": "7 Si at a mean 2.28 Å"}, "guest_to_the_pushed_atom_A": 4.7, "guest_off_that_site_A": 0.41, "guest_to_neighbours_A": {"Si": [2.02, 2.03, 2.05, 2.05, 2.15]}, "guest_Voronoi_volume_A3": 11.9, "largest_move_of_the_host_but_for_the_pushed_atom_A": 0.39, "guest_Bader_charge_e": -2.53, "guest_Hirshfeld_moment_muB": 0.0, "change_in_work_function_eV": -0.3, "segregation_energy_eV": -0.97}, "rev-vdW-DF2": {"guest_Hirshfeld_moment_muB": 0.0}, "RPBE+D4": {"guest_Hirshfeld_moment_muB": 0.0}, "change_in_work_of_separation_eV_per_guest": {"r²SCAN+rVV10": -0.03, "rev-vdW-DF2": -0.02, "RPBE+D4": -0.01}, "at_this_coverage": {"r²SCAN+rVV10": {"J_m2": 0.0, "percent_of_the_clean_work": -1.1}}, "agreement": "In r²SCAN+rVV10, rev-vdW-DF2 and RPBE+D4 the value is within 0.05 eV of zero."}, "with_the_guest_on_the_face_of_the_other_material": {"form": "added, 1.7 Å beyond the outermost plane of the face of C", "r²SCAN+rVV10": {"guest_to_neighbours_A": {"C": [1.5, 1.51]}, "largest_move_of_the_host_A": 0.44, "guest_Bader_charge_e": -0.01, "guest_Hirshfeld_moment_muB": 0.18, "change_in_work_function_eV": 0.66, "segregation_energy_eV": 4.32}, "rev-vdW-DF2": {"guest_Hirshfeld_moment_muB": 0.17}, "RPBE+D4": {"guest_Hirshfeld_moment_muB": 0.17}, "change_in_work_of_separation_eV_per_guest": {"r²SCAN+rVV10": 5.27, "rev-vdW-DF2": 4.78, "RPBE+D4": 5.46}, "at_this_coverage": {"r²SCAN+rVV10": {"J_m2": 0.77, "percent_of_the_clean_work": 192.3}}, "agreement": "The methods agree on the sign. In r²SCAN+rVV10, rev-vdW-DF2 and RPBE+D4 it raises the work of this parting, which isn't the easiest. They span 0.68 eV, or 12% of the largest."}, "notes_on_the_results": {"doubts": ["In a form that counts on the faces, the pushed Co atom lies 4.7 Å from the guest. So they're nearly two separate defects, which may gain more by parting further than was allowed."]}}, "structure": {"about": "The lowest form at the interface, relaxed in r²SCAN+rVV10, in Å, from the guest outwards. The interface is normal to z.", "cell": [[5.63, 9.751, 0.0], [-11.259, 0.0, 0.0], [0.0, 0.0, 20.642]], "atoms": "C 0.00 0.00 0.00; Si 0.00 -2.02 -0.24; Si 0.00 -0.16 -2.03; Si -1.83 0.84 -0.42; Si 1.83 0.84 -0.42; Si 0.00 1.89 0.99; Si 2.13 -1.44 1.15; Si -2.13 -1.44 1.15; Co 1.87 0.89 -2.71; Co -1.87 0.88 -2.71; Co 0.00 -2.36 -2.57; Co -1.84 2.97 0.36; Co 1.84 2.97 0.36; Co 3.71 -0.19 0.36; Co -3.71 -0.19 0.36; Co 1.76 -3.42 0.32; Co -1.76 -3.42 0.32; Si 0.00 1.98 -3.48; Si 1.88 3.05 -1.94; Si -1.88 3.05 -1.94; Si 0.00 4.12 -0.44; Si 1.88 -1.28 -3.47; Si -1.88 -1.28 -3.47; Si 3.75 -0.20 -1.95; Si -3.76 -0.20 -1.95; Si 1.95 -3.39 -1.96; Si -1.95 -3.39 -1.96; Si 3.79 1.98 0.96; Si -3.80 1.98 0.96; C -0.29 0.50 4.40; Si 3.77 -2.39 -0.45; Si -3.77 -2.39 -0.45; C 0.78 -0.43 4.41; C -1.63 0.03 4.40; Co 0.00 -4.55 -1.20; Si 0.00 -4.60 1.18; C -0.02 1.89 4.41; C 0.52 -1.82 4.42; C 2.12 0.03 4.41; Co 0.00 4.12 -2.72; C -1.90 -1.36 4.41; C -0.82 -2.29 4.42; C 1.32 2.36 4.41; C 2.39 1.43 4.40; Co 3.77 -2.36 -2.73; Co -3.77 -2.36 -2.74; C -2.70 0.96 4.40; C -1.09 2.82 4.41; Si -1.87 0.89 -5.02; Si 1.88 0.89 -5.02; C 1.59 -2.75 4.42; Si 3.75 1.98 -3.46; Si -3.75 1.98 -3.46; Si 0.00 -2.35 -4.96; C 3.20 -0.89 4.41; Si 3.67 4.12 -0.35; C -2.43 2.36 4.40; Si 5.63 0.86 -0.42; Si 0.00 -4.49 -3.55; C -3.24 -1.82 4.41; C 2.93 -2.29 4.42; Si -5.63 -1.28 0.95; C -1.09 -3.68 4.43; Si -3.73 -4.53 0.98; C -4.04 0.50 4.40; C 1.59 3.75 4.41; C 3.73 1.89 4.40; Co 0.00 1.97 -5.76; C -0.82 4.21 4.40; Co -1.86 -1.28 -5.75; Co 1.87 -1.28 -5.75; C 1.32 -4.15 4.43; C -4.31 -0.90 4.41; Co 3.79 4.18 -2.67; Co 5.63 0.85 -2.73; C 4.54 -0.43 4.41; C -0.02 -4.61 4.43; Co 5.63 3.09 0.30; C 0.52 4.68 4.40; C -3.51 -3.22 4.41; Si 0.00 4.14 -5.03; C -3.51 3.28 4.41; C -2.43 -4.15 4.42; Si 0.00 -0.19 -6.54; C 4.81 0.96 4.40; Co -5.63 -3.46 0.32; Si 5.63 2.96 -1.98; Si -3.75 -2.36 -5.03; Si 3.76 -2.36 -5.03; Si -5.63 -1.28 -3.49; C 2.93 4.21 4.41; C 4.00 3.28 4.41; Si -3.75 -4.54 -3.46; Si -5.63 -3.46 -1.97; Co -3.75 1.98 -5.75; Co 3.75 1.98 -5.75; C -5.65 -1.36 4.41; Co 0.00 -4.51 -5.77; Si -1.87 3.06 -6.54; Si 1.88 3.06 -6.54; Si 3.75 4.14 -5.00; C -4.85 -3.68 4.41; Si -3.74 -0.19 -6.54; Si 3.74 -0.19 -6.54; Si 5.63 0.89 -5.03; Si -1.87 -3.44 -6.54; Si 1.88 -3.44 -6.54; C 6.15 1.43 4.40; C -0.26 0.59 7.75; C -0.53 -0.81 7.76; C -5.92 -2.75 4.41; C 5.34 3.75 4.42; C 1.08 1.05 7.75; C 0.54 -1.74 7.76; C -1.34 1.51 7.75; C 2.15 0.12 7.76; C -1.87 -1.27 7.76; C 1.88 -1.27 7.76; Co -5.63 -1.27 -5.78; Co -3.74 -4.53 -5.76; C 1.34 2.44 7.75; C -2.68 1.05 7.76; C 6.41 2.82 4.41; Si 0.00 1.98 -8.06; C -2.95 -0.34 7.76; C -1.07 2.91 7.75; C 0.27 -3.13 7.75; Si -1.87 -1.27 -8.06; Si 1.88 -1.27 -8.06; C 0.27 3.37 7.75; C -2.14 -2.67 7.76; C 3.49 0.58 7.76; C 2.95 -2.20 7.76; C -1.07 -3.59 7.75; Si 7.59 4.12 -0.36; C 2.68 2.91 7.76; Co 0.00 -0.19 -8.83; C 3.76 1.98 7.76; C -3.75 1.98 7.76; Si -7.53 -4.53 0.98; C 1.34 -4.06 7.75; C -4.29 -0.81 7.75; C -2.14 3.83 7.76; Co 7.46 4.18 -2.66; C 2.68 -3.59 7.76; C 4.56 -0.34 7.75; C 4.29 -1.74 7.75; C -3.48 -3.13 7.76; C -7.26 -3.22 4.41; Si -3.75 1.98 -8.06; Si 3.76 1.98 -8.06; C 0.54 4.76 7.76; C -3.48 3.37 7.76; Si 5.63 3.07 -6.54; Si 0.00 -4.52 -8.06; C -4.55 -2.20 7.75; Si -5.63 -3.45 -6.54; C 2.95 4.30 7.76; C -5.36 0.12 7.75; Si -7.51 -4.54 -3.46; Co -1.87 3.06 -8.83; Co 1.88 3.06 -8.83; Co -3.75 -0.19 -8.83; Co 3.76 -0.19 -8.83; C 5.10 2.44 7.76; Co -1.87 -3.44 -8.83; Co 1.88 -3.44 -8.83; Si -1.87 0.90 -9.48; Si 1.88 0.89 -9.48; C -3.75 -4.52 7.76; Si 0.01 -2.35 -9.48; C -7.53 -4.61 4.40; Si -5.63 -1.27 -8.06; Si 7.51 4.14 -5.00; Si -3.75 -4.52 -8.06; C 6.17 1.51 7.76; C 4.29 4.76 7.75; C -5.89 -2.67 7.75; C 5.37 3.83 7.75; C 8.02 4.68 4.41; Si 0.01 4.15 -9.48; Si -3.75 -2.36 -9.48; Si 3.76 -2.35 -9.48; Co -7.51 -4.53 -5.76; C -6.16 -4.06 7.76; Co 5.63 3.06 -8.83; Si 3.76 4.15 -9.48; Co -5.63 -3.44 -8.83; Si 5.64 0.90 -9.48; C 6.71 4.30 7.75; C -7.50 -4.52 7.76; Si -7.50 -4.52 -8.06; Si 7.51 4.14 -9.48"}, "notes_on_the_results": {"doubts": ["In a form that counts in the perfect crystal, the pushed Co atom lies 4.7 Å from the guest. So they're nearly two separate defects, which in our tests of CoSi2 gained nothing by parting further.", "In a form that counts at the interface, the pushed Co atom lies 4.7 Å from the guest. So they're nearly two separate defects, which may gain more by parting further than was allowed."]}, "run_times": ["r²SCAN+rVV10 stresses of the perfect crystal, for its lattice, in the DFT code (3 atoms): 8 s on 16 vCPUs (AMD EPYC).", "relaxations with the learned potential PET-MAD, which propose the guest's sites, 4 runs (96 to 192 atoms): 138 to 525 s each on 16 vCPUs (AMD EPYC).", "r²SCAN+rVV10 relaxation, 37 runs (96 to 193 atoms): 94 to 4,691 s each on 8 vCPUs (AMD EPYC, Intel Xeon).", "r²SCAN+rVV10 single point, with a search for lower electronic states, in the DFT code, 3 runs (96 to 97 atoms): 353 to 682 s each on 8 vCPUs (AMD EPYC, Intel Xeon).", "rev-vdW-DF2 stresses of the perfect crystal, for its lattice, in the DFT code (3 atoms): 11 s on 16 vCPUs (AMD EPYC).", "rev-vdW-DF2 single point, with a search for lower electronic states, in the DFT code, 2 runs (96 to 97 atoms): 163 to 304 s each on 8 vCPUs (AMD EPYC).", "RPBE+D4 stresses of the perfect crystal, for its lattice, in the DFT code (3 atoms): 8 s on 16 vCPUs (AMD EPYC).", "RPBE+D4 single point, with a search for lower electronic states, in the DFT code, 2 runs (96 to 97 atoms): 133 to 206 s each on 8 vCPUs (AMD EPYC).", "r²SCAN+rVV10 single point, with a search for lower electronic states, in the DFT code, 6 runs (192 to 193 atoms): 673 to 1,689 s each on 16 vCPUs (AMD EPYC, AMD EPYC 9755, Intel Xeon).", "r²SCAN+rVV10 single point, with a search for lower electronic states, in the DFT code, 4 runs (193 atoms): 37 to 133 s each on one H100.", "rev-vdW-DF2 single point, with a search for lower electronic states, in the DFT code, 4 runs (193 atoms): 25 to 37 s each on one H100.", "rev-vdW-DF2 single point, with a search for lower electronic states, in the DFT code, 2 runs (192 atoms): 21 to 27 s each on one H200.", "RPBE+D4 single point, with a search for lower electronic states, in the DFT code, 4 runs (193 atoms): 25 to 39 s each on one H100.", "RPBE+D4 single point, with a search for lower electronic states, in the DFT code, 2 runs (192 atoms): 22 to 26 s each on one H200.", "r²SCAN+rVV10 single point, with a search for lower electronic states, in the DFT code (192 atoms): 79 s on one H200."]}